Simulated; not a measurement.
{"formula": "Ni3Si2", "space_group": "Cmcm", "property": "plasma frequency and Fermi velocity", "method": {"name": "r²SCAN", "program": "The DFT code and BoltzTraP2 26.3.1", "known_error": "In our tests on 28 metals, its plasma frequencies missed the measured ones by 13% in the median and were mostly too high, most of all in the magnets Fe and FeSn, at 1.7 and 2.6 times the measured."}, "notes": ["BoltzTraP2 interpolated the bands from 3967 irreducible k-points. The sums over the Fermi surface are at 300 K, without spin–orbit coupling. The plasma frequency is Drude's, unscreened. All electrons are taken to have one mean free path λ, which isn't calculated. Correlations that make electrons heavier are left out."], "caution": "The crystal's structure or ground state is in some doubt; see the notes after the results.", "structure": {"cell": {"a": 12.102, "b": 10.698, "c": 6.871}, "sites": [["Ni", "4a", 0, 0, 0], ["Ni", "4c", 0, 0.3824, 0.25], ["Ni", "8f", 0, 0.2343, 0.562], ["Ni", "8g", 0.1812, 0.5033, 0.25], ["Ni", "8g", 0.1965, 0.7529, 0.25], ["Ni", "16h", 0.1723, 0.1183, 0.0603], ["Si", "4c", 0, 0.1553, 0.25], ["Si", "4c", 0, 0.5926, 0.25], ["Si", "8g", 0.1185, 0.9428, 0.25], ["Si", "16h", 0.152, 0.3409, 0.0425]], "relaxed_in": "r²SCAN", "starting_structure": "a calculated one from the Materials Project"}, "values": {"plasma_frequency_eV": 2.23, "rms_fermi_velocity_1e5_m_per_s": 2.68, "resistivity_times_mean_free_path_1e-16_ohm_m2": 29.6, "lowest_plasma_frequency_eV": 1.72, "highest_plasma_frequency_eV": 2.45, "resistivity_times_mean_free_path_along_best_axis_1e-16_ohm_m2": 24.8, "resistivity_times_mean_free_path_along_worst_axis_1e-16_ohm_m2": 42.6}, "ground_state": {"method": "r²SCAN", "program": "dft", "energy_above_hull_meV_per_atom": 3, "magnetic_order": "none"}, "notes_on_the_results": {"notes": ["The plasma frequency is 2.45 eV along c, 2.44 along b and 1.72 along a, with a root mean square of 2.23. On their own k-mesh, these sums have 0.29 states per eV and atom at the Fermi level.", "The resistivity times λ is 24.8 × 10⁻¹⁶ Ω m² along c, 26.7 along b and 42.6 along a, with a harmonic mean of 29.6.", "The remaining notes are on the crystal's structure and ground state.", "Learned potentials relaxed some other structures of this formula and put them higher, and DFT didn't calculate them, so one may still be lower."]}, "run_times": {"this_property": ["r²SCAN single point with band energies, 26 runs (40 atoms, 96 k-points): from 29 s (bands at 39 k-points) to 9.3 min (bands at 320 k-points) on 16 vCPUs (AMD EPYC), summing to 59 min.", "BoltzTraP2, band interpolation and Boltzmann transport, 5 runs (40 atoms, 10 bands): from 3 s (39 irreducible k-points) to 11 s (1,458 irreducible k-points) on 4 vCPUs (Intel Xeon), summing to 25 s.", "BoltzTraP2, band interpolation and Boltzmann transport (40 atoms, 10 bands, 3,967 irreducible k-points): 63 s on 32 vCPUs (AMD EPYC).", "Together these used 16 vCPU-hours."]}}